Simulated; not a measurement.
{"formula": "K3Bi2ScS6", "space_group": "C2/m", "property": "spin–orbit splittings at the band edges", "method": {"name": "r²SCAN with spin–orbit coupling", "program": "dft", "known_error": "In our tests on 11 semiconductors with no atom heavier than tellurium, r²SCAN's split-off energies were typically 5% under the measured ones (in Carrier and Wei, arXiv:cond-mat/0403409), while its gaps are usually too narrow, and its spin splittings have had only one test against measurement (Sakano et al., arXiv:1205.3005)."}, "notes": ["The bands, and so the gap, were made self-consistent with spin–orbit coupling, with no atom moved.", "The crystal has an inversion, which with time reversal keeps every level twofold, so no band's spins are split.", "Coordinates of k are in the reciprocal axes of the conventional cell.", "The remaining notes are on the crystal's structure and ground state.", "Without spin–orbit coupling, the gap in r²SCAN+rVV10 of a compound of Pb, Bi or Po can be far wider than the real one, as it is in PbTe and Bi₂Te₃.", "With spin–orbit coupling a gap in r²SCAN+rVV10 is usually too narrow, so it needn't be nearer the real one than the gap without."], "values": {"r²SCAN_gap_without_the_coupling_eV": 2.3, "r²SCAN_gap_with_the_coupling_eV": 1.74, "valence_top_at": "zone-boundary point k = (0.5, 0.5, −0.5)", "conduction_bottom_at": "zone-boundary point k = (0, 0, 0.5)", "valence_spin_splitting_meV": 0, "valence_spin_splitting_coefficient_α_eV_Å": 0, "conduction_spin_splitting_meV": 0, "conduction_spin_splitting_coefficient_α_eV_Å": 0}, "structure": {"cell": {"a": 6.972, "b": 12.075, "c": 7.618, "beta": 107.81}, "sites": [["K", "2a", 0, 0, 0], ["K", "4g", 0, 0.328, 0], ["Bi", "4h", 0, 0.166, 0.5], ["Sc", "2d", 0, 0.5, 0.5], ["S", "4i", 0.2563, 0, 0.7065], ["S", "8j", 0.2248, 0.3435, 0.7049]], "relaxed_in": "r²SCAN+rVV10", "starting_structure": "a calculated one from the Alexandria database"}, "ground_state": {"method": "r²SCAN+rVV10", "program": "dft", "energy_above_hull_meV_per_atom": 5, "magnetic_order": "none"}, "notes_on_the_results": {"notes": ["Without the coupling, the conduction edge at the zone-boundary point k = (0, 0, 0.5) has three levels within 776 meV. With it, the second pair of levels there lies 1.07 eV higher than the first, and the third 1.36 eV higher. The closest fit to one threefold level has a split-off energy of 971 meV. That doesn't count as a value, since levels so far apart may be unrelated, and fit by chance.", "Without the coupling, the valence edge isn't a threefold level that lies clear of the other bands, so it gets no split-off energy."]}, "run_times": {"this_property": ["r²SCAN single point, 2 runs (12 atoms): 12 s (32 k-points) and 31 s (135 k-points) on 4 vCPUs (Intel Xeon).", "r²SCAN single point with band energies (12 atoms, 32 k-points, bands at 76 k-points): 10 s on 16 vCPUs (Intel Xeon).", "r²SCAN single point with band energies (12 atoms, 32 k-points, bands at 46 k-points): 27 s on 4 vCPUs (Intel Xeon).", "r²SCAN+SOC single point with band energies (12 atoms, 32 k-points, with a search for the band edges over many further k-points): 15 s on 16 vCPUs (Intel Xeon).", "Together these used 11 vCPU-minutes."]}}